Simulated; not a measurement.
{"material": "amorphous SiO₂/largely crystalline HfO₂ with an oxide layer of 50% Ge and 50% La", "family": "dipole layers between amorphous silica and largely crystalline hafnia", "design": {"dopant": "Ge", "codopant": "La", "share": 50}, "added_cations_1e14_per_cm2": {"Ge": 3.63, "La": 3.63}, "method": "Learned potentials made this structure. NEP89 quenched the two films, and PET-MAD relaxed them, and then, with every mass set to 25 u, melted the middle of the stack at 5000 K, held it at 3200 K for 4.5 ps, cooled it to 1400 K in 9 ps and then to 100 K, and relaxed it. r²SCAN at 500 eV (PAW, Γ point, dipole correction) then relaxed it for up to 12 steps, towards 0.12 eV/Å. Atoms tagged 0 stayed where the potentials put them, and those tagged 2 moved as one body. The undoped stacks' and crystalline oxides' values were calculated beforehand in the DFT code, with the same PAW files. A threshold shift is the vacuum step of a blank, which is the same stack with a layer of HfO₂, less this stack's.", "check_against_measurements": "This method missed its check: for six elements, differences between mean shifts were 0.32 V off, where 0.25 was allowed and predicting no change gives 0.44. That supports a large change's direction, and not its size. The other quantities are unchecked. No measured shift was compared for Ge.", "limits": "There is no silicon channel, gate metal or fixed charge, and the layer was put at the interface by hand. The potentials have no explicit long-range electrostatics. PET-MAD's energies favour large dipoles more than r²SCAN's do, so it probably exaggerates differences between layers. The slab's free faces can set its gap. The melt's height is fixed by an assumed volume for each oxide, which the added thickness mostly repeats.", "note": "This is one small glass. Its step scatters from glass to glass by 0.6 to 1.2 V, depending on the layer, so only the mean of many is a prediction. A state's shares are as the DFT code divides it among the atoms, and another division would give other shares.", "zero_of_the_shifts": "The blank only adds HfO₂ to HfO₂, which should shift nothing, yet its vacuum step lies 0.26 ± 0.05 V from that of the stack with no layer, for an unknown cause. So the zero of these shifts is unsure by about that much, and those from the blank were mostly more negative than the measured ones.", "threshold_shift_of_all_cells_V": {"mean": -0.325, "standard_error": 0.071, "cells": 128, "mean_from_the_stack_with_no_layer": -0.06}, "r2SCAN": {"vacuum_step_hafnia_less_silica_eV": -0.942, "slab_gap_eV": 3.885, "highest_filled_state_shares": {"O": 0.95, "Si": 0.0, "Hf": 0.05, "Ge": 0.0, "La": 0.0}, "lowest_empty_state_shares": {"O": 0.5, "Si": 0.02, "Hf": 0.18, "Ge": 0.05, "La": 0.25}, "threshold_shift_V": -0.447, "largest_force_left_eV_per_angstrom": 0.079, "dopants": {"Ge": {"effective_coordination_number": 4.21, "oxygen_bond_angstrom": 1.774, "share_of_its_oxygens_on_Si": 0.24, "share_of_its_oxygens_on_Hf": 0.65}, "La": {"effective_coordination_number": 4.84, "oxygen_bond_angstrom": 2.398, "share_of_its_oxygens_on_Si": 0.42, "share_of_its_oxygens_on_Hf": 0.53}}, "Si_O_Si_bridges": 42, "oxygens_on_one_Si": 12, "O_O_bonds": 0}, "structure_from_the_learned_potentials": {"cell_angstrom": [10.5, 10.5, 29.0], "elements": "O O O Si O O Si Si O O O O O O Si O O Si Si O O O Si O O Si Si Si Si O O O Si Si O O O O O O O O O Si O Si O O O O O O Si Si Si O Si O Si O Si O O Si O Si Si O O O O O O O Hf O O O Hf O O O Hf O O O O Hf Hf Hf O Hf Hf Hf O Hf Hf O Hf O Hf Hf O O O Hf Hf O O O O O Hf O O O Hf O O O Hf Hf O Hf O Hf Hf O O O O O O O O O Hf O O O O O O O Ge O O O O La O O O Ge La O La O Ge Ge O O O O O La", "tags": "0010101110110011100001100000111101010111100011001100110001111111000011002121222112111212221121211121112122122111121222122221211111122211222212121111111111111111111111", "positions_angstrom": [[1.993, 1.491, 8.728], [4.124, 2.274, 7.331], [4.42, 7.643, 12.173], [9.264, 4.665, 5.806], [8.766, 9.37, 10.174], [5.684, 2.677, 5.299], [4.784, 9.29, 9.269], [2.647, 2.896, 12.591], [7.89, 1.285, 9.83], [8.797, 4.752, 7.361], [7.313, 7.798, 12.211], [0.945, 5.597, 9.282], [2.145, 7.383, 7.791], [10.11, 0.345, 8.483], [5.312, 4.201, 9.798], [1.773, 9.851, 11.578], [3.818, 3.605, 9.393], [0.971, 0.713, 7.72], [4.201, 2.12, 5.725], [4.209, 0.537, 5.363], [8.827, 8.846, 5.816], [3.889, 2.184, 11.799], [8.615, 0.05, 9.062], [0.707, 1.694, 6.437], [6.186, 9.282, 5.795], [2.077, 8.446, 6.558], [9.853, 7.606, 6.126], [4.667, 9.713, 6.183], [4.593, 0.734, 11.672], [3.902, 7.962, 9.613], [8.391, 6.583, 9.986], [6.397, 4.524, 8.631], [0.854, 7.152, 8.755], [8.846, 5.222, 10.792], [7.365, 2.613, 7.43], [1.754, 1.537, 13.026], [4.688, 10.034, 7.772], [5.075, 5.638, 10.518], [1.08, 7.4, 12.529], [0.642, 8.146, 10.022], [3.907, 10.421, 12.962], [10.065, 7.369, 7.752], [2.804, 2.816, 5.152], [7.881, 3.848, 8.348], [4.339, 0.007, 10.262], [7.17, 1.937, 11.156], [1.689, 9.894, 7.163], [1.978, 3.761, 7.429], [8.67, 3.938, 9.786], [2.624, 6.083, 11.054], [3.549, 8.567, 5.882], [7.71, 10.076, 7.819], [2.254, 10.457, 13.003], [1.328, 5.175, 10.836], [2.926, 2.761, 8.298], [8.186, 3.61, 5.133], [1.425, 3.113, 6.043], [6.274, 8.724, 9.637], [7.653, 6.429, 13.104], [6.374, 6.119, 14.035], [4.019, 6.861, 10.852], [8.26, 2.286, 12.262], [6.188, 0.806, 11.87], [0.666, 8.637, 11.568], [9.304, 6.249, 5.39], [7.235, 2.443, 5.808], [7.643, 9.903, 6.209], [7.726, 0.898, 5.517], [6.13, 3.121, 10.728], [1.771, 3.723, 11.488], [0.268, 4.088, 5.473], [0.856, 7.983, 5.574], [8.221, 4.831, 23.814], [9.409, 8.387, 20.177], [1.677, 3.078, 23.438], [6.954, 8.35, 19.431], [8.219, 1.332, 23.81], [0.206, 10.079, 22.053], [9.592, 8.328, 22.34], [4.208, 1.122, 20.17], [9.401, 1.359, 20.244], [0.204, 3.08, 22.051], [10.456, 1.506, 18.548], [6.892, 10.326, 17.678], [6.684, 10.079, 14.75], [2.928, 10.086, 21.855], [1.605, 0.855, 19.224], [1.678, 10.079, 23.44], [1.678, 6.578, 23.434], [6.928, 6.579, 23.442], [9.613, 10.168, 18.212], [3.052, 6.795, 19.701], [4.344, 8.331, 22.337], [0.113, 8.394, 18.214], [2.972, 8.331, 23.806], [8.123, 10.063, 19.708], [8.191, 6.614, 19.791], [8.452, 1.529, 15.62], [6.925, 3.078, 23.439], [4.144, 8.35, 20.254], [9.324, 3.399, 16.222], [8.594, 6.555, 16.167], [0.529, 1.33, 23.867], [2.15, 6.48, 17.787], [2.972, 4.828, 23.805], [9.592, 1.329, 22.339], [7.711, 3.28, 19.773], [5.781, 8.333, 23.867], [5.454, 3.078, 22.049], [1.704, 9.097, 17.152], [8.696, 2.775, 18.149], [9.994, 9.252, 12.593], [2.95, 10.051, 19.736], [2.93, 6.581, 21.851], [0.628, 2.838, 17.201], [5.456, 6.581, 22.052], [4.339, 1.328, 22.339], [0.531, 4.832, 23.864], [4.33, 10.002, 18.173], [8.18, 10.079, 21.856], [6.927, 10.079, 23.439], [9.59, 4.83, 22.339], [8.222, 8.329, 23.812], [5.418, 1.235, 18.572], [0.531, 8.326, 23.865], [5.641, 8.383, 17.82], [0.324, 8.059, 14.241], [6.909, 7.582, 16.551], [10.204, 5.234, 16.163], [4.432, 4.518, 16.95], [4.74, 6.7, 18.433], [8.178, 6.579, 21.856], [0.206, 6.578, 22.045], [5.78, 4.829, 23.864], [3.985, 4.955, 20.038], [9.103, 4.804, 20.235], [4.343, 4.829, 22.335], [5.778, 1.328, 23.865], [2.925, 3.075, 21.852], [2.971, 1.331, 23.815], [9.281, 6.801, 18.137], [8.176, 3.083, 21.855], [7.669, 4.617, 16.011], [5.458, 10.08, 22.046], [2.568, 7.724, 16.541], [6.928, 1.214, 19.871], [5.756, 3.197, 18.887], [4.228, 8.095, 16.169], [5.733, 1.843, 16.441], [9.696, 1.213, 13.538], [3.168, 3.676, 13.914], [9.939, 8.147, 16.106], [10.316, 5.289, 11.45], [5.097, 4.873, 18.613], [5.641, 3.996, 15.13], [10.424, 3.033, 14.6], [5.319, 8.363, 14.056], [1.61, 8.314, 19.658], [7.638, 8.082, 10.491], [6.986, 0.646, 16.039], [6.81, 5.259, 19.199], [1.88, 6.946, 15.115], [8.928, 6.835, 14.072], [1.565, 9.729, 14.256], [7.889, 5.179, 12.11], [1.829, 4.495, 15.88]]}, "structure_after_r2SCAN": {"cell_angstrom": [10.5, 10.5, 29.0], "elements": "O O O Si O O Si Si O O O O O O Si O O Si Si O O O Si O O Si Si Si Si O O O Si Si O O O O O O O O O Si O Si O O O O O O Si Si Si O Si O Si O Si O O Si O Si Si O O O O O O O Hf O O O Hf O O O Hf O O O O Hf Hf Hf O Hf Hf Hf O Hf Hf O Hf O Hf Hf O O O Hf Hf O O O O O Hf O O O Hf O O O Hf Hf O Hf O Hf Hf O O O O O O O O O Hf O O O O O O O Ge O O O O La O O O Ge La O La O Ge Ge O O O O O La", "tags": "0010101110110011100001100000111101010111100011001100110001111111000011002121222112111212221121211121112122122111121222122221211111122211222212121111111111111111111111", "positions_angstrom": [[1.993, 1.491, 8.728], [4.124, 2.274, 7.331], [4.401, 7.678, 12.144], [9.264, 4.665, 5.806], [8.751, 9.349, 10.137], [5.684, 2.677, 5.299], [4.78, 9.268, 9.253], [2.637, 2.904, 12.54], [7.887, 1.278, 9.819], [8.797, 4.752, 7.361], [7.271, 7.818, 12.126], [0.94, 5.614, 9.3], [2.145, 7.383, 7.791], [10.11, 0.345, 8.483], [5.307, 4.221, 9.768], [1.801, 9.852, 11.542], [3.818, 3.623, 9.372], [0.971, 0.713, 7.72], [4.201, 2.12, 5.725], [4.209, 0.537, 5.363], [8.827, 8.846, 5.816], [3.88, 2.19, 11.759], [8.616, 0.048, 9.054], [0.707, 1.694, 6.437], [6.186, 9.282, 5.795], [2.077, 8.446, 6.558], [9.853, 7.606, 6.126], [4.667, 9.713, 6.183], [4.585, 0.74, 11.651], [3.878, 7.955, 9.598], [8.421, 6.562, 9.952], [6.405, 4.551, 8.614], [0.854, 7.152, 8.755], [8.84, 5.202, 10.778], [7.365, 2.613, 7.43], [1.746, 1.556, 12.994], [4.688, 10.034, 7.772], [5.06, 5.646, 10.51], [0.935, 7.413, 12.444], [0.649, 8.205, 9.964], [3.892, 10.448, 12.948], [10.065, 7.369, 7.752], [2.804, 2.816, 5.152], [7.881, 3.848, 8.348], [4.366, -0.017, 10.255], [7.155, 1.945, 11.125], [1.689, 9.894, 7.163], [1.978, 3.761, 7.429], [8.674, 3.915, 9.776], [2.612, 6.09, 11.091], [3.549, 8.567, 5.882], [7.71, 10.076, 7.819], [2.238, 10.472, 12.972], [1.316, 5.186, 10.848], [2.926, 2.761, 8.298], [8.186, 3.61, 5.133], [1.425, 3.113, 6.043], [6.266, 8.658, 9.544], [7.58, 6.457, 13.02], [6.296, 6.173, 13.942], [4.003, 6.868, 10.844], [8.235, 2.34, 12.218], [6.176, 0.833, 11.859], [0.634, 8.697, 11.508], [9.304, 6.249, 5.39], [7.235, 2.443, 5.808], [7.643, 9.903, 6.209], [7.726, 0.898, 5.517], [6.12, 3.122, 10.676], [1.772, 3.713, 11.426], [0.268, 4.088, 5.473], [0.856, 7.983, 5.574], [7.997, 4.961, 23.676], [9.21, 8.516, 20.044], [1.453, 3.209, 23.3], [6.757, 8.468, 19.317], [7.995, 1.462, 23.671], [-0.018, 10.21, 21.914], [9.368, 8.459, 22.201], [4.0, 1.252, 20.018], [9.189, 1.489, 20.109], [-0.02, 3.211, 21.912], [10.271, 1.628, 18.441], [6.751, 10.435, 17.575], [6.653, 10.166, 14.653], [2.705, 10.216, 21.716], [1.394, 0.945, 19.12], [1.454, 10.21, 23.302], [1.454, 6.708, 23.295], [6.705, 6.709, 23.303], [9.435, 10.294, 18.081], [2.847, 6.912, 19.577], [4.12, 8.461, 22.198], [-0.068, 8.521, 18.097], [2.748, 8.462, 23.668], [7.93, 10.186, 19.563], [7.987, 6.741, 19.662], [8.395, 1.617, 15.566], [6.701, 3.209, 23.3], [3.949, 8.468, 20.107], [9.194, 3.534, 16.134], [8.436, 6.66, 16.072], [0.305, 1.46, 23.728], [1.979, 6.596, 17.665], [2.748, 4.959, 23.666], [9.368, 1.46, 22.2], [7.519, 3.408, 19.639], [5.557, 8.463, 23.728], [5.23, 3.208, 21.91], [1.56, 9.222, 17.067], [8.519, 2.919, 18.028], [9.98, 9.376, 12.514], [2.774, 10.169, 19.588], [2.706, 6.711, 21.712], [0.478, 2.966, 17.122], [5.232, 6.711, 21.914], [4.115, 1.459, 22.2], [0.307, 4.962, 23.726], [4.173, 10.125, 18.038], [7.956, 10.21, 21.717], [6.703, 10.21, 23.3], [9.366, 4.96, 22.201], [7.998, 8.46, 23.674], [5.243, 1.362, 18.441], [0.307, 8.457, 23.726], [5.459, 8.494, 17.713], [0.201, 8.126, 14.152], [6.732, 7.701, 16.423], [10.059, 5.359, 16.105], [4.225, 4.623, 16.84], [4.558, 6.814, 18.311], [7.954, 6.71, 21.718], [-0.018, 6.709, 21.906], [5.556, 4.96, 23.725], [3.788, 5.068, 19.915], [8.904, 4.936, 20.1], [4.119, 4.959, 22.196], [5.554, 1.459, 23.726], [2.701, 3.205, 21.713], [2.747, 1.461, 23.676], [9.094, 6.932, 18.022], [7.952, 3.213, 21.716], [7.531, 4.73, 15.917], [5.234, 10.211, 21.907], [2.401, 7.844, 16.427], [6.726, 1.331, 19.749], [5.567, 3.319, 18.746], [4.062, 8.215, 16.055], [5.642, 1.934, 16.293], [9.694, 1.316, 13.506], [3.123, 3.719, 13.85], [9.799, 8.26, 16.001], [10.3, 5.235, 11.456], [4.897, 4.994, 18.496], [5.486, 4.086, 15.047], [10.361, 3.178, 14.537], [5.292, 8.42, 14.031], [1.413, 8.425, 19.545], [7.628, 8.054, 10.416], [6.912, 0.74, 15.944], [6.615, 5.383, 19.061], [1.735, 7.021, 15.014], [8.835, 6.895, 13.99], [1.532, 9.746, 14.21], [7.849, 5.185, 12.068], [1.689, 4.575, 15.803]]}, "run_times": ["melt and quench of 2 cells with the learned potential PET-MAD, 64 runs (166 atoms): 2,904 to 7,029 s each on 4 vCPUs (AMD EPYC, Intel Xeon).", "r²SCAN relaxation, 128 runs (166 atoms): 100 to 1,535 s each on 16 vCPUs (AMD EPYC, Intel Xeon).", "HSE06 single point, 4 runs (166 atoms): 404 to 807 s each on 16 vCPUs (AMD EPYC, Intel Xeon)."]}